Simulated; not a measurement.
{"formula": "YPd2Sb", "space_group": "Fm-3m", "property": "vacancy", "of": {"defect": "Pd vacancy", "charge": 0}, "method": {"name": "r²SCAN supercell, relaxed in a fixed cell", "program": "dft", "known_error": "In 25 pure metals the vacancy's energy was 0.3 eV from the measured one on average and up to 1.1 eV off; no alloy or metallic compound was checked, and of magnetic compounds only two oxides, whose O vacancies were 0.3 and 0.9 eV too high."}, "notes": ["It is in a supercell of 48 atoms that repeats every 9.6 Å.", "The values leave out spin–orbit coupling."], "caution": "Some of these results are doubtful; see the notes after them.", "structure": {"cell": {"a": 6.773}, "sites": [["Y", "4a", 0, 0, 0], ["Pd", "8c", 0.25, 0.25, 0.25], ["Sb", "4b", 0.5, 0.5, 0.5]], "relaxed_in": "r²SCAN", "starting_structure": "a calculated one from the Materials Cloud three-dimensional crystals database, as copied in the data set Massive Atomic Diversity"}, "values": {"formation_energy_with_its_atom_put_in_its_element_eV": -0.02, "the_same_with_no_atom_moved_eV": 0.22, "element_as": "fcc Pd (space group Fm-3m, ferromagnetic in r²SCAN, unlike the real metal; the moments lower that metal by about 10 meV per Pd atom)", "change_of_net_moment_muB": 0.0}, "ground_state": {"method": "r²SCAN", "program": "dft", "energy_above_hull_meV_per_atom": 120, "magnetic_order": "none"}, "notes_on_the_results": {"notes": ["Another defect let the crystal relax to a form that is 12 meV per atom lower, so the crystal is unstable at 0 K.", "Since its energy is below zero, the perfect crystal would give up some Pd to the element. The energy with no atom moved is rough, since it adds the gain by relaxing as found on the relaxation's coarser k-points.", "Relaxing moves the nearest atoms: 4 Y by 0.05 to 0.22 Å inwards; 4 Sb by 0.01 Å outwards; 6 Pd by between 0.11 Å inwards and 0.02 Å outwards. The distances that shorten by 0.4 Å or more, to under 3.6 Å, are 2 Pd–Pd from 3.39 to 2.95 Å.", "The final run's finer k-points lowered the vacancy's energy by 0.09 eV, which is included. The vacancy is set against the supercell relaxed without it, which lies 0.20 eV under the undistorted crystal. One Pd lies 7.6 Å away, about as far as the supercell reaches, yet its bond to one Pd, which is 6.8 Å from the defect, goes from 3.40 to 3.59 Å. So the distortion may be that of the defect and its copies together, and a lone one's may differ. A learned potential (PET-OMat) finds the crystal itself ready to distort, as DFT does, so DFT started from the undistorted crystal. Other minima weren't looked for, and one may be lower."]}, "run_times": {"this_property": ["The learned potential PET-OMat, relaxations of a supercell with a vacancy (47 atoms, 1 defect position): 32 s on 16 vCPUs (AMD EPYC).", "r²SCAN relaxation in a fixed cell, 2 runs (18 k-points): 72 s (47 atoms, 9 steps) and 99 s (48 atoms, 8 steps) on 16 vCPUs.", "r²SCAN single point, 5 runs: from 40 s (47 atoms, 18 k-points) to 4.0 min (48 atoms, 144 k-points) on 16 vCPUs (Intel Xeon), summing to 9.5 min.", "r²SCAN single point, 2 runs (4 atoms): 4 s (6×6×6 k-mesh) and 7 s (12×12×12 k-mesh) on 4 vCPUs (Intel Xeon).", "Together these used 3.4 vCPU-hours.", "Its runs, timed or not, include those on the perfect crystal, but not any shared ones behind its element's energy."]}}